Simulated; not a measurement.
{"formula": "K2BaUF8", "space_group": "I-4m2", "property": "magnetic ground state among collinear orders", "method": {"name": "r²SCAN+U (U = 1 eV on uranium)", "program": "dft", "known_error": "On oxides and halides of Ce and uranium we have tested it on only two measured magnets, which are too few to give its error."}, "notes": ["The moments are spins alone, and a site's is that within a sphere whose radius is about 0.4 of its atom's shortest bond.", "The values with spin–orbit coupling rest on a further run, with no atom moved and the spins started along c. All the others leave it out. A small change in an actinide's spin doesn't show that the coupling matters little.", "The moments on uranium are the spins alone, without the orbital moment, which opposes the spin and is usually as large or larger. The real moments on uranium, and their order, may be quite different, or they may vanish.", "In our tests on UO₂, CeO₂ and CeF₃, the gap in r²SCAN+U was about 1 to 3 eV too narrow (against the measured gaps in Chen and Kaltsoyannis, J. Phys. Chem. C 126, 11426, 2022; Lukens et al., Chemical Science, 2023; and Itoh et al., Journal of Luminescence, 2009).", "With spin–orbit coupling a gap in r²SCAN+U is usually too narrow, so it needn't be nearer the real one than the gap without."], "caution": "Some of these results are doubtful; see the notes after them.", "values": {"magnetic_order": "ferromagnetic", "kind_of_order_is_decided_in_this_method": false, "net_moment_μB_per_formula_unit": 2.0, "magnetisation_T": 0.11, "site_moments_μB": {"U": 1.71}, "with_spin_orbit": {"sizes_of_spin_moments_μB": {"U": 1.61}, "net_spin_moment_μB_per_formula_unit": 1.9}, "without_it_on_the_same_k_points": {"sizes_of_spin_moments_μB": {"U": 1.71}, "net_spin_moment_μB_per_formula_unit": 2.0}, "list_of_orders": [{"order": "spins opposed in none of the U–U pairs at 6.00 Å and all at 7.22 Å", "energy_meV_per_magnetic_atom": -0.1}, {"order": "spins opposed in all of the U–U pairs at 6.00 Å and half at 7.22 Å", "energy_meV_per_magnetic_atom": -0.1}, {"order": "spins opposed in half of the U–U pairs at 6.00 Å and half at 7.22 Å", "energy_meV_per_magnetic_atom": 0.0}, {"order": "spins opposed in half of the U–U pairs at 6.00 Å and none at 7.22 Å", "energy_meV_per_magnetic_atom": 0.0}, {"order": "parallel spins", "energy_meV_per_magnetic_atom": 0}]}, "structure": {"cell": {"a": 6.005, "c": 11.784}, "sites": [["K", "2a", 0, 0, 0], ["K", "2c", 0, 0.5, 0.25], ["Ba", "2b", 0, 0, 0.5], ["U", "2d", 0, 0.5, 0.75], ["F", "16j", 0.219, 0.2763, 0.6364]], "relaxed_in": "r²SCAN+U (U = 1 eV on uranium)", "starting_structure": "a calculated one from the Alexandria database"}, "ground_state": {"method": "r²SCAN+U", "program": "dft", "energy_above_hull_meV_per_atom": 11}, "notes_on_the_results": {"notes": ["By their coarse meshes of k-points, the list's energies can be several meV off.", "The lowest orders that were compared lie within 1 meV per magnetic atom of each other, so in this method the crystal would order only below about 10 K, if at all, unless other pairs of spins couple more strongly.", "The magnetic order is undecided, since the lowest states are too close to rank with confidence. One of them has opposed spins and no net moment, and the values are for another.", "This is the lowest state found from seven collinear starts. The list's distances and energies, per U, are from rougher runs with fewer k-points, on the structure relaxed from parallel spins. With the full k-points, and relaxed only where that promised a gain, the best other state lies within 0.1 meV per U of it. The list leaves out further states, from 0.0 up.", "An order of the f orbitals strains the crystal by up to 0.9% and shifts atoms by up to 0.03 Å, which is averaged out in the structure that is given. Before that averaging, U has 8 F (4 at 2.28 and 4 at 2.33 Å).", "The electrons with a U may settle in several states, and this is the lowest that a search found in this cell. The orbitals with a U have less symmetry than the starting structure, and the atoms were free to follow. A run that starts from free atoms' orbitals, with high parallel spins, ends instead in a metal. That lies 38 meV per atom above the lowest state that a search of the orbitals finds, with both on a starting guess that a learned potential had relaxed and DFT hadn't."]}}